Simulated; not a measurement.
{"formula": "Cs4Au6Se5", "space_group": "P31m", "property": "electric field gradients and quadrupole couplings", "method": {"name": "r²SCAN+rVV10", "program": "dft", "known_error": "These runs use's own PAW data, which differ from the ground state's."}, "notes": ["The gradients are for atoms at rest. Vzz is the tensor's principal value of largest size. A coupling is the size of eQVzz/h, for the isotope's tabulated quadrupole moment Q (Stone, IAEA, INDC(NDS)-0833, 2021). A site's number counts its element's sites in the structure's order.", "Spin–orbit coupling is left out, which can move the gradients at and beside Au. In our tests it moved some heavy elements' by next to nothing, and Bi's in Bi₂Se₃ by over half.", "The remaining notes are on the crystal's structure and ground state.", "The gap in r²SCAN+rVV10 is typically 20 to 30% too narrow, by our tests.", "With spin–orbit coupling a gap in r²SCAN+rVV10 is usually too narrow, so it needn't be nearer the real one than the gap without."], "values": {"sites": {"Cs1": {"Vzz_1e21_V_per_m2": -6.26, "asymmetry": 0.0, "isotope": "133Cs", "quadrupole_coupling_size_MHz": 0.519, "highest_NQR_line_MHz": 0.111}, "Cs2": {"Vzz_1e21_V_per_m2": 4.61, "asymmetry": 0.66, "isotope": "133Cs", "quadrupole_coupling_size_MHz": 0.382, "highest_NQR_line_MHz": 0.078}, "Au": {"Vzz_1e21_V_per_m2": -48.2, "asymmetry": 0.12, "Vzz_axis": "towards a neighbouring Se", "isotope": "197Au", "quadrupole_coupling_size_MHz": 638, "highest_NQR_line_MHz": 320}, "Se1": {"Vzz_1e21_V_per_m2": -6.78, "asymmetry": 0.0}, "Se2": {"Vzz_1e21_V_per_m2": -27.1, "asymmetry": 0.12}}}, "structure": {"cell": {"a": 10.563, "c": 5.198}, "sites": [["Cs", "1a", 0, 0, 0], ["Cs", "3c", 0.398, 0, 0.3135], ["Au", "6d", 0.1684, 0.7147, 0.7819], ["Se", "2b", "1/3", "2/3", 1.036], ["Se", "3c", 0.7498, 0, 0.5139]], "relaxed_in": "r²SCAN+rVV10", "starting_structure": "a calculated one, made by putting other elements into a structure from the Materials Project or the Crystallography Open Database and relaxing it with the learned potential PET-OMat"}, "ground_state": {"method": "r²SCAN+rVV10", "program": "dft", "energy_above_hull_meV_per_atom": 3, "magnetic_order": "none"}, "notes_on_the_results": {"notes": ["Among the atoms of Au, Vzz lies along 6 different directions.", "By Löwdin's projections in the DFT code, Au's d orbitals hold 9.69 electrons, and dxy + dx²−y² − (dxz + dyz)/2 − dz² is +0.21, with z along the axis of Vzz. These counts move charge from anions to cations, so they compare only between sites with like neighbours, and to about 0.03 electron. A positive imbalance makes Vzz more positive, but uneven p orbitals, which aren't counted, often outweigh it.", "The gradient at Au is less sure than the known error says. Those of linear gold(I) were 11 to 38% too small, and those of square-planar gold(III) up to 1.9 mm/s off, most of all where the measured one is near zero."]}, "run_times": {"this_property": ["r²SCAN+rVV10 single point with electric field gradients (15 atoms, 112 k-points): 49 s on 4 vCPUs (Intel Xeon).", "r²SCAN+rVV10 single point (15 atoms, 112 k-points): 13 s on 16 vCPUs (AMD EPYC).", "Together these used 6.7 vCPU-minutes."]}}